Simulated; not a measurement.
{"formula": "Mg14GaSn", "space_group": "Amm2", "property": "orbital make-up of the electronic states", "method": {"name": "r²SCAN, with Löwdin's projections of the states", "program": "our DFT code", "known_error": "In our tests on 61 crystals, our DFT code and VASP agreed within 0.05 eV on a centre and 1 point on a share nine times in ten, but another choice of orbitals often changes a share by 10 to 60% of itself, and typically moves a centre by 0.1 eV, or by 0.3 for an early metal's d and 0.7 for a metal's p."}, "notes": ["Our DFT code projects the states on free atoms' orbitals, made orthogonal by Löwdin's method, and our own script averages over energy, so counts and shares are approximate.", "A shell's centre is the mean energy of the middle 80% of its filled states, over all its element's atoms, and its marks are the means around their 10% and 90% points. Its count includes its share of the bonds, so a formally empty shell has one too.", "Energies are from the Fermi level, and states are counted down to −17 eV. A shell may have gaps between its marks, so its centre is a mean and needn't be a level. Weight in a distant band can pull a mark far out, and the centre too.", "Densities of states are of both spins, and are converged to about 5%, except beside narrow peaks and in dips. Those at the Fermi level are averaged over about 0.1 eV, so beside a steep edge they take in its tail.", "These states are calculated without spin–orbit coupling, which would split Sn 5p."], "caution": "Some of these results are doubtful; see the notes after them.", "values": {"filled_shells": {"Ga 4s": {"electrons_per_atom": 1.7, "centre_eV": -5.73, "lower_mark_eV": -8.5, "upper_mark_eV": -1.6}, "Ga 4p": {"electrons_per_atom": 3.1, "centre_eV": -2.78, "lower_mark_eV": -6.1, "upper_mark_eV": -0.7}, "Sn 5s": {"electrons_per_atom": 1.8, "centre_eV": -7.4, "lower_mark_eV": -9.1, "upper_mark_eV": -2.5}, "Sn 5p": {"electrons_per_atom": 3.8, "centre_eV": -3.02, "lower_mark_eV": -5.9, "upper_mark_eV": -0.8}}, "states_at_the_fermi_level_per_eV_per_atom": 0.38, "mean_states_per_eV_per_atom_in_ranges_from_the_fermi_level": {"−1.5 to 0 eV": 0.36, "−0.3 to 0 eV": 0.36, "0 to 0.3 eV": 0.37, "0 to 1.5 eV": 0.42}, "shares_at_the_fermi_level_percent": {"Sn 5p": 8, "Ga 4p": 6, "Ga 4s": 1, "Sn 5s": 1, "the rest": 84}, "states_at_the_fermi_level_per_eV_per_atom_of_its_element": {"Ga 4s": 0.084, "Ga 4p": 0.38, "Sn 5s": 0.049, "Sn 5p": 0.47}}, "structure": {"cell": {"a": 10.186, "b": 6.407, "c": 10.854}, "sites": [["Mg", "2a", 0, 0, 0], ["Mg", "2a", 0, 0, 0.4992], ["Mg", "4c", 0.2489, 0, 0.6701], ["Mg", "4c", 0.2529, 0, 0.1691], ["Mg", "4d", 0, 0.2493, 0.2515], ["Mg", "4e", 0.5, 0.2494, 0.7493], ["Mg", "8f", 0.2572, 0.2455, 0.9206], ["Ga", "2b", 0.5, 0, 0.0048], ["Sn", "2b", 0.5, 0, 0.5022]], "relaxed_in": "r²SCAN", "starting_structure": "a calculated one from the Alexandria database"}, "ground_state": {"method": "r²SCAN", "program": "our DFT code", "energy_above_hull_meV_per_atom": 57, "magnetic_order": "none"}, "notes_on_the_results": {"notes": ["Within 1.5 eV of the Fermi level the density of states, per eV and atom and averaged over about 0.1 eV, is highest (0.48) at +0.65 eV. Within 1.5 eV of the Fermi level it is lowest (0.32) at −0.65 eV.", "The rest of the states lies in shells that aren't named, such as most elements' outer s, or in no orbital, as between the atoms. At the Fermi level it is so large that the named shells are a poor description. Most metals' empty p shells aren't projected on, so their neighbours' counts and shares take in part of that weight.", "The remaining notes are on the crystal's structure and ground state.", "Another structure of this formula, one from the Materials Project in space group P-6m2, lies 11 meV per atom below the crystal."]}, "run_times": {"this_property": ["Our DFT code, r²SCAN single point with density of states (16 atoms, 196 k-points, 1,008-point k-mesh for the density of states): 54 s on 16 vCPUs (AMD EPYC)."]}}